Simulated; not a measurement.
{"formula": "KFeTiSe3", "space_group": "P2_1/m", "property": "plasma frequency and Fermi velocity", "method": {"name": "r²SCAN", "program": "The DFT code and BoltzTraP2 26.3.1", "known_error": "In our tests on 28 metals, its plasma frequencies missed the measured ones by 13% in the median and were mostly too high, most of all in the magnets Fe and FeSn, at 1.7 and 2.6 times the measured."}, "notes": ["BoltzTraP2 interpolated the bands from 511 irreducible k-points. The sums over the Fermi surface are at 300 K, without spin–orbit coupling. The plasma frequency is Drude's, unscreened. All electrons are taken to have one mean free path λ, which isn't calculated. Correlations that make electrons heavier are left out.", "These are the figures of the magnetic order that is given, and can change much with that order.", "The remaining notes are on the crystal's structure and ground state.", "Without a U, r²SCAN can turn an insulating sulfide or selenide with moments into a metal, as r²SCAN did GaV₄S₈ in our tests, though most such metals had no gap in HSE06 either.", "r²SCAN can give a metal moments that are too large, or that the real one lacks, and can choose the wrong order.", "r²SCAN puts the magnetic metals Cr, Fe and Co too low in energy beside many of their compounds, so this crystal's energy above the hull may be too high."], "caution": "Some of these results are doubtful; see the notes after them.", "structure": {"cell": {"a": 8.757, "b": 3.782, "c": 9.438, "beta": 112.94}, "sites": [["K", "2e", 0.2138, 0.25, 0.2465], ["Fe", "2e", 0.0756, 0.25, 0.5945], ["Ti", "2e", 0.6629, 0.25, 0.1415], ["Se", "2e", 0.1294, 0.25, 0.8635], ["Se", "2e", 0.5364, 0.25, 0.8483], ["Se", "2e", 0.7669, 0.25, 0.4531]], "relaxed_in": "r²SCAN", "starting_structure": "a calculated one from the Alexandria database"}, "values": {"plasma_frequency_eV": 0.84, "rms_fermi_velocity_1e5_m_per_s": 1.56, "resistivity_times_mean_free_path_1e-16_ohm_m2": 119, "lowest_plasma_frequency_eV": 0.25, "highest_plasma_frequency_eV": 1.09, "resistivity_times_mean_free_path_along_best_axis_1e-16_ohm_m2": 74.3, "resistivity_times_mean_free_path_along_worst_axis_1e-16_ohm_m2": 931, "spin_polarisation_of_current_percent": -100}, "ground_state": {"method": "r²SCAN", "program": "dft", "energy_above_hull_meV_per_atom": 18, "magnetic_order": "ferrimagnetic", "kind_of_order_is_decided_in_this_method": false}, "notes_on_the_results": {"notes": ["The plasma frequency is 1.09 eV at 2° from [101], 0.94 along b and 0.25 at 6° from [10−1], with a root mean square of 0.84.", "The resistivity times λ is 74.3 × 10⁻¹⁶ Ω m² along [101], 93.2 along b and 931 at 6° from [10−1], with a harmonic mean of 119.", "The mean plasma frequency is 0.02 eV for the majority spin and 0.84 eV for the minority spin, which add in squares. In these sums the two spins have 0.00 and 0.27 states per eV and atom. With one relaxation time, the current's spin polarisation is 100%, in favour of the minority spin.", "In this method it has few carriers, whose number rests on a slight overlap of the bands, so these figures are only rough.", "The remaining notes are on the crystal's structure and ground state.", "The magnetic order is undecided, since the lowest states are too close to rank with confidence."]}, "run_times": {"this_property": ["r²SCAN single point with band energies, 5 runs (12 atoms, 320 k-points, spin-polarised): from 21 s (bands at 74 k-points) to 2.3 min (bands at 320 k-points) on 16 vCPUs, summing to 5.3 min.", "BoltzTraP2, band interpolation and Boltzmann transport, 3 runs (12 atoms, 11 bands): from 3 s (74 irreducible k-points) to 4 s (511 irreducible k-points) on 4 vCPUs (AMD EPYC), summing to 10 s.", "Together these used 85 vCPU-minutes."]}}